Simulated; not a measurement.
{"formula": "In2S3", "space_group": "I4_1/amd", "property": "point defect", "of": {"defect": "Cl on S's site", "site": ["S", "16h", 0, 0.0118, 0.0778]}, "method": {"name": "r²SCAN supercell at one k-point, searched from several starting structures in PBEsol, corrected for its size, and set against HSE06's band edges", "program": "VASP 6.6.1, with our DFT code for the band edges and the permittivity, and pydefect 0.10.1 for the correction", "known_error": "Twenty donors' levels were 0.15 eV from measured ones on average, but the seven deeper than 0.1 eV were 0.4 off and the worst 1.4; formation energies were 0.5 eV off for Schottky and Frenkel pairs, nearly all in halides, and a like calculation of neutral oxygen vacancies was 0.8 eV off."}, "notes": ["Only the nearest neighbours are listed, so longer bonds may be left out.", "The remaining notes are on the crystal's structure and ground state.", "The gap in r²SCAN is typically 20 to 30% too narrow, by our tests."], "caution": "Some of these results are doubtful; see the notes after them.", "values": {"host_band_gap_eV": 1.87, "stable_charges": [1, 0], "further_charges_may_be_stable": true, "transition_levels": [{"charges": "+1/0", "above_valence_band_eV": 1.85, "below_conduction_band_eV": 0.02, "kind": "shallow donor"}], "formation_energy_with_fermi_level_at_valence_band_top_eV": {"+1": -1.64, "0": 0.21}, "formation_energy_with_fermi_level_in_mid_gap_eV": -0.7, "growth_for_these_energies": {"favours_the_defect": "most", "chemical_potentials_from_elements_at_0_K_eV": {"Cl": -1.75, "S": -1.03}, "in_equilibrium_with": ["solid InS from the Materials Project", "solid InSCl from Alexandria"]}}, "structure": {"origin_choice": 2, "cell": {"a": 7.678, "c": 32.653}, "sites": [["In", "8c", 0, 0, 0], ["In", "8e", 0, 0.25, 0.2045], ["In", "16h", 0, 0.018, 0.6679], ["S", "16h", 0, 0.0066, 0.7493], ["S", "16h", 0, 0.0118, 0.0778], ["S", "16h", 0, 0.0217, 0.4129]], "relaxed_in": "r²SCAN", "starting_structure": "a measured one from the Crystallography Open Database"}, "ground_state": {"method": "r²SCAN", "program": "our DFT code", "energy_above_hull_meV_per_atom": 0, "magnetic_order": "none"}, "notes_on_the_results": {"notes": ["Charges from +1 to −1 were calculated, in a supercell of 80 atoms whose images lie 10.9 Å apart. There, at one mean-value k-point, away from Γ, VASP relaxed eleven defect structures with PBEsol, and then, with r²SCAN, the best at each charge that the defect held. A relaxation stops, often at its first step in the second functional, once it is predicted to gain under 4 meV more in the first or 8 meV in the second, and that gain is counted. One that runs out of steps may have up to 50 meV left. The size correction (after Kumagai and Oba) uses a static permittivity of 12.2 to 12.8 by axis. Of three sites it is on the one that is lowest at a charge of +1, by 0.34 and 0.46 eV in PBEsol. Its other charges were started only there, and on another site its levels may differ.", "Aligned by the mean electrostatic potential, HSE06's valence-band top lies 0.39 eV below r²SCAN's, and its conduction-band bottom 0.08 eV above r²SCAN's, whose gap is 1.40 eV with the supercell's settings. Unless it is said below, a deep level stays put while those edges move, so its depth changes by that edge's shift.", "The level (+1/0) is shallow: no deeper state of its electron was found by a search that began in PBEsol, and a hydrogen-like model with a calculated band mass of 0.2 free-electron masses binds it by roughly 0.017 eV.", "At a charge of +1, it has 3 In at 2.74 Å, where S had 3 In at 2.55 Å.", "At a charge of −1 the extra electrons spread widely from each of the search's usual starting structures that settled in PBEsol, whose conduction band lies too low. So three distorted starting structures were relaxed again at a k-point where that band lies 0.54 eV higher. None gave a settled structure with those electrons localised in the gap. A DX centre isn't ruled out.", "Cl₂ is taken as no richer than at 1000 K and 1 bar, and all else is at 0 K. With the Fermi level less than 1.64 eV above the valence-band top its energy is below zero, so it would form until it had pushed the Fermi level back."]}, "run_times": {"this_property": ["Our DFT code, r²SCAN single point (40 atoms, 9 k-points): 25 s on 4 vCPUs (Intel Xeon Platinum 8259CL).", "Our DFT code, HSE06 single point with band energies (40 atoms, 9 k-points, bands at 1 k-point): 75 s on 32 vCPUs (AMD EPYC).", "Our DFT code, r²SCAN single point with band energies (40 atoms, 25 k-points, bands at 4 k-points): 55 s on 4 vCPUs (Intel Xeon Platinum 8259CL).", "Our DFT code, r²SCAN DFPT Γ-point phonons, permittivity and Born charges with their ground state (40 atoms, 25 k-points, further k-points of its own for the field's response): 10 s on one H100 GPU.", "pydefect, finite-size charge corrections, 11 runs: 2 to 4 s each on 4 vCPUs (AMD EPYC), summing to 33 s.", "Its runs, timed or not, include those on the perfect crystal, and any on an element, but not those behind its hull of competing phases."]}}